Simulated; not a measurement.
{"formula": "AgVS2", "space_group": "P6_3/mmc", "property": "magnetic ordering temperature, exchange couplings and magnons", "method": {"name": "r²SCAN linear response, with a classical Monte Carlo", "program": "The DFT code and UppASD 6.0.2"}, "notes": ["The spins are turned slightly, with all the electrons free to relax, and the energy is mapped on E = −Σ J e·e over pairs of unit vectors, so a positive J favours parallel spins.", "The response is on a k-mesh of 420 points, with 172 empty bands and a smearing of 0.1 eV.", "The Curie–Weiss temperature is much rougher than an ordering temperature, and can have the wrong sign where couplings compete.", "A coupling's neighbours are the number of such pairs that an atom of its first site has, on average.", "The remaining notes are on the crystal's structure and ground state.", "r²SCAN can give a metal moments that are too large, or that the real one lacks, and can choose the wrong order."], "caution": "Some of these results are doubtful; see the notes after them.", "values": {"neel_temperature_K": 134, "mean_field_temperature_K": 369, "curie_weiss_temperature_K": -1180, "model_keeps_the_order": true, "magnon_bandwidth_meV": 502, "fastest_magnon_speed_km_per_s": 210, "slowest_magnon_speed_km_per_s": 100, "mean_spins_with_what_they_induce_μB": {"V": 0.6}, "chief_couplings": [{"pair": "V–V", "distance_Å": 3.25, "neighbours": 6, "spins": "67% opposed", "J_meV": -38.8}, {"pair": "V–V", "distance_Å": 5.62, "neighbours": 6, "spins": "67% opposed", "J_meV": -10.1}, {"pair": "V–V", "distance_Å": 6.49, "neighbours": 4, "spins": "parallel", "J_meV": -1.9}, {"pair": "V–V", "distance_Å": 6.49, "neighbours": 2, "spins": "parallel", "J_meV": -0.9}, {"pair": "V–V", "distance_Å": 8.53, "neighbours": 4, "spins": "parallel", "J_meV": 1.1}, {"pair": "V–V", "distance_Å": 8.53, "neighbours": 2, "spins": "parallel", "J_meV": 0.7}]}, "structure": {"cell": {"a": 3.246, "c": 15.316}, "sites": [["Ag", "2a", 0, 0, 0], ["V", "2c", "1/3", "2/3", 0.25], ["S", "4e", 0, 0, 0.1565]], "relaxed_in": "r²SCAN", "starting_structure": "a calculated one, made by putting other elements into a structure from the Materials Project or the Crystallography Open Database and relaxing it with the learned potential PET-OMat"}, "ground_state": {"method": "r²SCAN", "program": "dft", "energy_above_hull_meV_per_atom": 6, "magnetic_order": "antiferromagnetic"}, "notes_on_the_results": {"notes": ["With all its spins parallel, the crystal lies 24 meV per spin above this order in r²SCAN, which is far less than in the model. So its spins don't follow the model, and none of these values can be relied on.", "In this calculation it is an insulator, with a gap of 0.13 eV. That is judged on a k-mesh, between whose points so narrow a gap may close.", "All of one atom's couplings add up to: V +96.5 meV. In such a sum each counts as positive where it favours this order. The model fades them out between 7 and 14 Å, and each sum is of the faded ones, though the chief couplings are given whole. In the model, parallel spins lie 201 meV per spin above this order, with the structure held.", "In the model this order is stable against every small turn, so no spiral, canting or other order lies lower.", "In one direction its order has next to no stiffness, since its layers or chains are hardly coupled or since couplings cancel, and a lone layer or chain of such spins never quite orders. So the Monte Carlo's figure is only an estimate: the temperature at which the order spreads across the finite sample that was simulated, or across one of its layers. Whether and where the real crystal orders would depend on its anisotropy and on quantum fluctuations, which are left out. Couplings that oppose this order cancel 54% of those that favour it. The Monte Carlo's figure is sensitive to errors in that share.", "The magnons are from linear spin-wave theory without anisotropy. The highest magnons lie above this calculation's gap of about 0.13 eV, though the theory assumes that they lie far below the electrons' own excitations. So their bandwidth may be far too high.", "Moments this small change their size as they turn, which the model leaves out, so the temperatures may be wrong by a factor of two or more.", "The remaining notes are on the crystal's structure and ground state.", "Learned potentials relaxed some other structures of this formula and put them higher, and DFT didn't calculate them, so one may still be lower.", "In its magnetic order, a distortion strains the crystal by up to 0.4% and shifts atoms by up to 0.06 Å, which is averaged out in the structure that is given.", "The ground state's bands, in r²SCAN, touch or overlap only slightly, and that functional can close a real gap."]}, "run_times": {"this_property": ["r²SCAN single point (16 atoms, 56 k-points, spin-polarised, light settings): 13 s on 4 vCPUs (Intel Xeon).", "r²SCAN single point with exchange couplings (16 atoms, 420 k-points, spin-polarised): 79 min on 16 vCPUs (Intel Xeon).", "UppASD, classical Heisenberg Monte Carlo temperature scan with the model's ground state and spin waves (4 spins and 312 couplings per cell, supercells of some thousands of spins): 31 s on 16 vCPUs (Intel Xeon).", "Together these used 21 vCPU-hours."]}}